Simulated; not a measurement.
{"formula": "Ca3MgO4", "space_group": "Cmmm", "property": "band gap under pressure", "method": {"name": "r²SCAN, from cells of slightly less and more volume with the shape and atoms relaxed, at 0 K", "program": "dft", "known_error": "In our tests of r²SCAN on nine mostly stiff crystals without moments, the gap's dE/d ln V was on average 1.0 eV from the measured one and its dE/dP 7 meV per GPa, though a soft crystal's error per GPa can be many times that."}, "notes": ["The remaining notes are on the crystal's structure and ground state.", "The gap in r²SCAN is typically 20 to 30% too narrow, by our tests."], "caution": "Some of these results are doubtful; see the notes after them.", "structure": {"cell": {"a": 6.602, "b": 9.329, "c": 3.302}, "sites": [["Ca", "2a", 0, 0, 0], ["Ca", "4f", 0.25, 0.25, 0.5], ["Mg", "2b", 0.5, 0, 0], ["O", "4h", 0.2641, 0, 0.5], ["O", "4i", 0, 0.2577, 0]], "relaxed_in": "r²SCAN", "starting_structure": "a calculated one from the Alexandria database"}, "values": {"gap_slope_with_pressure_meV_per_GPa": -6.1, "gap_slope_with_log_volume_eV": 0.76, "least_direct_gap_slope_with_log_volume_eV": 0.41, "hydrostatic_bulk_modulus_GPa": 125}, "ground_state": {"method": "r²SCAN", "program": "dft", "energy_above_hull_meV_per_atom": 85, "band_gap_eV": 4.47, "magnetic_order": "none"}, "notes_on_the_results": {"notes": ["With 2% less and more volume (steps of 0.02 in ln V), and the shape and atoms relaxed, the pressure changes by +2.60 and −2.39 GPa, which is a bulk modulus of 125 GPa. Each 1% of volume changes a by 0.33%, b by 0.34% and c by 0.33%.", "The r²SCAN gap changes by −16 meV when squeezed and by +15 meV when stretched, so dE/d ln V is 0.76 eV and dE/dP is −6.1 meV per GPa.", "The least direct gap changes by −10 meV when squeezed and by +6 meV when stretched, so its dE/d ln V is 0.41 eV and its dE/dP is −3.3 meV per GPa.", "A slope of under 1 eV in the volume is within the method's error, so even its sign is unsure."]}, "run_times": {"this_property": ["r²SCAN relaxation in a fixed cell, 6 runs (8 atoms, 384 k-points): from 5 s (1 step) to 8 s (3 steps) on 16 vCPUs (AMD EPYC), summing to 43 s.", "r²SCAN single point with band energies, 3 runs (8 atoms, 96 k-points): from 12 s to 13 s (both of those: bands at 79 k-points) on 4 vCPUs (AMD EPYC), summing to 37 s.", "Together these used 14 vCPU-minutes."]}}